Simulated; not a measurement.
{"formula": "Y2ZnS4", "space_group": "Pnma", "property": "spin–orbit splittings at the band edges", "method": {"name": "r²SCAN with spin–orbit coupling", "program": "dft", "known_error": "In our tests on 11 semiconductors with no atom heavier than tellurium, r²SCAN's split-off energies were typically 5% under the measured ones (in Carrier and Wei, arXiv:cond-mat/0403409), while its gaps are usually too narrow, and its spin splittings have had only one test against measurement (Sakano et al., arXiv:1205.3005)."}, "notes": ["The bands, and so the gap, were made self-consistent with spin–orbit coupling, with no atom moved.", "The crystal has an inversion, which with time reversal keeps every level twofold, so no band's spins are split.", "The remaining notes are on the crystal's structure and ground state.", "The gap in r²SCAN is typically 20 to 30% too narrow, by our tests."], "caution": "The crystal's structure or ground state is in some doubt; see the notes after the results.", "structure": {"cell": {"a": 13.518, "b": 7.892, "c": 6.306}, "sites": [["Y", "4a", 0, 0, 0], ["Y", "4c", 0.2336, 0.25, 0.4947], ["Zn", "4c", 0.4081, 0.25, 0.912], ["S", "4c", 0.0687, 0.25, 0.7414], ["S", "4c", 0.4096, 0.25, 0.2738], ["S", "8d", 0.1679, 0.5158, 0.2463]], "relaxed_in": "r²SCAN", "starting_structure": "a calculated one from the Materials Project"}, "values": {"r²SCAN_gap_without_the_coupling_eV": 2.77, "r²SCAN_gap_with_the_coupling_eV": 2.75, "valence_top_at": "Γ", "conduction_bottom_at": "Γ", "valence_split_off_energy_eV": 0.094, "valence_spin_splitting_meV": 0, "valence_spin_splitting_coefficient_α_eV_Å": 0, "conduction_spin_splitting_meV": 0, "conduction_spin_splitting_coefficient_α_eV_Å": 0}, "ground_state": {"method": "r²SCAN", "program": "dft", "energy_above_hull_meV_per_atom": 17, "magnetic_order": "none"}, "notes_on_the_results": {"notes": ["Without the coupling, the valence edge at Γ has three levels within 60 meV. With it, the second pair of levels there lies 42 meV lower than the first, and the third 124 meV lower. That fits one threefold level which the crystal field has split, with a split-off energy of 94 meV, though the levels' orbitals weren't examined.", "Without the coupling, the conduction edge isn't a threefold level that lies clear of the other bands, so it gets no split-off energy.", "The remaining notes are on the crystal's structure and ground state.", "Learned potentials relaxed some other structures of this formula and put them higher, and DFT didn't calculate them, so one may still be lower."]}, "run_times": {"this_property": ["r²SCAN+SOC single point with band energies (28 atoms, 18 k-points, with a search for the band edges over many further k-points): 30 s on 16 vCPUs (AMD EPYC)."]}}